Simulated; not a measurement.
{"formula": "LiGeTe2", "space_group": "P-1", "property": "band gap under pressure", "method": {"name": "r²SCAN+rVV10, from cells of slightly less and more volume with the shape and atoms relaxed, at 0 K", "program": "dft", "known_error": "In our tests of r²SCAN on nine mostly stiff crystals without moments, the gap's dE/d ln V was on average 1.0 eV from the measured one and its dE/dP 7 meV per GPa, though a soft crystal's error per GPa can be many times that."}, "notes": ["The slopes leave out spin–orbit coupling, which can change them.", "The remaining notes are on the crystal's structure and ground state.", "Without spin–orbit coupling, a narrow gap in r²SCAN+rVV10 of a compound of Sb, Te, Hg or Tl can be too wide as well as too narrow."], "caution": "Some of these results are doubtful; see the notes after them.", "structure": {"cell": {"a": 7.262, "b": 9.113, "c": 11.342, "alpha": 75.89, "beta": 77.15, "gamma": 70.77}, "sites": [["Li", "1a", 0, 0, 0], ["Li", "1f", 0.5, 0, 0.5], ["Li", "2i", 0.0149, 0.3498, 0.6889], ["Li", "2i", 0.4704, 0.321, 0.1785], ["Ge", "2i", 0.039, 0.0398, 0.2928], ["Ge", "2i", 0.0487, 0.742, 0.5975], ["Ge", "2i", 0.066, 0.6105, 0.95], ["Te", "2i", 0.2435, 0.3332, 0.4273], ["Te", "2i", 0.2499, 0.1501, 0.092], ["Te", "2i", 0.2556, 0.0126, 0.7531], ["Te", "2i", 0.2656, 0.6668, 0.0811], ["Te", "2i", 0.2742, 0.5199, 0.7431], ["Te", "2i", 0.3003, 0.8018, 0.4005]], "relaxed_in": "r²SCAN+rVV10", "starting_structure": "a calculated one from the Materials Project"}, "values": {"gap_slope_with_pressure_meV_per_GPa": -90.3, "gap_slope_with_log_volume_eV": 1.94, "least_direct_gap_slope_with_log_volume_eV": -0.32, "hydrostatic_bulk_modulus_GPa": 21.5}, "ground_state": {"method": "r²SCAN+rVV10", "program": "dft", "energy_above_hull_meV_per_atom": 0, "band_gap_eV": 0.58, "band_gap_with_spin_orbit_eV": 0.54, "magnetic_order": "none"}, "notes_on_the_results": {"notes": ["With 2% less and more volume (steps of 0.02 in ln V), and the shape and atoms relaxed, the pressure changes by +0.46 and −0.40 GPa, which is a bulk modulus of 21.5 GPa. Each 1% of volume changes a by 0.40%, b by 0.40% and c by 0.31%, and the angles too.", "The r²SCAN+rVV10 gap changes by −38 meV when squeezed and by +40 meV when stretched, so dE/d ln V is 1.94 eV and dE/dP is −90.3 meV per GPa.", "The least direct gap changes by +7 meV when squeezed and by −6 meV when stretched, so its dE/d ln V is −0.32 eV and its dE/dP is 15.0 meV per GPa.", "A slope of under 1 eV in the volume is within the method's error, so even its sign is unsure."]}, "run_times": {"this_property": ["r²SCAN+rVV10 relaxation in a fixed cell, 9 runs (24 atoms, 60 k-points): from 33 s (3 steps) to 81 s (6 steps) on 16 vCPUs (AMD EPYC), summing to 9.0 min.", "r²SCAN+rVV10 single point with band energies, 3 runs (24 atoms, 48 k-points, bands at 66 k-points): 29 to 30 s each on 16 vCPUs (AMD EPYC), summing to 89 s.", "Together these used 2.8 vCPU-hours."]}}